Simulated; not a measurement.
{"formula": "Sr2CaSnSe4", "space_group": "P2/m", "property": "Seebeck coefficient against doping and temperature", "of": {"carriers": "holes"}, "method": {"name": "Boltzmann equation at a constant relaxation time, on HSE06's bands with spin–orbit coupling, as our own script fitted them to its levels and r²SCAN's", "program": "The DFT code and BoltzTraP2 26.3.1", "known_error": "In our only tests with gaps over 1 eV in r²SCAN, on three oxides and TiCoSb, whose gaps reach 2.2 eV, it fell short of all 14 measured coefficients, typically by a third."}, "notes": ["BoltzTraP2 interpolated the bands from 589 k-points that symmetry leaves distinct, and misses further points near the edges by about 4 meV.", "Each mass is that of one parabolic band with as many holes and the same conductivity or Seebeck coefficient.", "The values without an axis are for grains of all orientations side by side. In so low a symmetry the axes are the conductivity's principal ones, which are found anew at each doping and temperature.", "While one sign of carrier conducts, the coefficient depends on how the relaxation time changes with energy, and not on its length. The second set of values has scattering in proportion to the density of states, which in doped crystals missed measurements by more, nearly always falling short, and sometimes had the wrong sign.", "Doping only moves the Fermi level in the static crystal's bands, which is crude at 10²¹ per cm³. Phonon drag and polarons are left out, and whether the crystal can be so doped or so heated isn't calculated.", "The remaining notes are on the crystal's structure and ground state.", "The gap in r²SCAN+rVV10 is typically 20 to 30% too narrow, by our tests."], "caution": "Some of these results are doubtful; see the notes after them.", "structure": {"cell": {"a": 7.47, "b": 4.32, "c": 7.512, "beta": 109.41}, "sites": [["Sr", "1a", 0, 0, 0], ["Sr", "1f", 0, 0.5, 0.5], ["Ca", "1e", 0.5, 0.5, 0], ["Sn", "1g", 0.5, 0, 0.5], ["Se", "2m", 0.2611, 0, 0.7567], ["Se", "2n", 0.2586, 0.5, 0.2489]], "relaxed_in": "r²SCAN+rVV10", "starting_structure": "a calculated one from the Alexandria database"}, "values": {"net_doping_per_cm3": [1e+18, 1e+19, 1e+20, 1e+21], "seebeck_coefficient_microvolt_per_K": {"300 K": [468, 277, 134, 66], "600 K": [618, 421, 242, 113], "900 K": [700, 502, 310, 144]}, "seebeck_coefficient_with_scattering_by_density_of_states_microvolt_per_K": {"300 K": [384, 194, 42, -15], "600 K": [500, 304, 124, 20], "900 K": [585, 388, 199, 71]}, "seebeck_coefficient_by_axis_microvolt_per_K": {"best conducting": {"300 K": [466, 275, 130, 43], "600 K": [603, 407, 226, 89], "900 K": [679, 482, 289, 123]}, "second": {"300 K": [472, 281, 141, 84], "600 K": [634, 438, 259, 126], "900 K": [714, 517, 324, 151]}, "third": {"300 K": [465, 275, 135, 96], "600 K": [636, 440, 265, 149], "900 K": [732, 534, 344, 176]}}, "conductivity_over_relaxation_time_1e18_per_ohm_m_s": {"300 K": [0.04, 0.39, 3.3, 20], "600 K": [0.028, 0.28, 2.5, 18], "900 K": [0.02, 0.2, 1.9, 15]}, "conductivity_over_relaxation_time_by_axis_1e18_per_ohm_m_s": {"best conducting": {"300 K": [0.069, 0.67, 5.7, 30], "600 K": [0.046, 0.45, 4.1, 24], "900 K": [0.031, 0.31, 2.9, 20]}, "second": {"300 K": [0.033, 0.33, 2.9, 21], "600 K": [0.026, 0.25, 2.4, 19], "900 K": [0.02, 0.2, 1.9, 16]}, "third": {"300 K": [0.017, 0.16, 1.3, 9.6], "600 K": [0.012, 0.12, 1.1, 9.4], "900 K": [0.01, 0.1, 0.98, 8.8]}}, "fermi_level_below_the_valence_band_top_eV": {"300 K": [-0.07, -0.01, 0.08, 0.23], "600 K": [-0.23, -0.1, 0.02, 0.2], "900 K": [-0.42, -0.24, -0.06, 0.16]}, "conductivity_mass_in_electron_masses": {"300 K": [0.71, 0.73, 0.86, 1.4], "600 K": [1.0, 1.0, 1.1, 1.6], "900 K": [1.4, 1.4, 1.5, 1.9]}, "seebeck_mass_in_electron_masses": {"300 K": [0.82, 0.85, 1.1, 2.3], "600 K": [1.3, 1.3, 1.5, 2.1], "900 K": [1.6, 1.7, 1.7, 1.9]}, "highest_power_factor_over_relaxation_time_1e10_W_per_m_K2_s": {"300 K": 8.8, "600 K": 23, "900 K": 32}, "doping_at_that_power_factor_per_cm3": {"300 K": 1e+21, "600 K": 8e+20, "900 K": 8e+20}, "seebeck_coefficient_at_that_power_factor_microvolt_per_K": {"300 K": 66, "600 K": 126, "900 K": 162}, "with_a_coefficient_of_at_least_100_microvolt_per_K": {"highest_power_factor_over_relaxation_time_1e10_W_per_m_K2_s": {"300 K": 7.0}, "doping_at_that_power_factor_per_cm3": {"300 K": 2e+20}, "seebeck_coefficient_at_that_power_factor_microvolt_per_K": {"300 K": 101}}, "gap_of_these_bands_eV": 2.29}, "ground_state": {"method": "r²SCAN+rVV10", "program": "dft", "energy_above_hull_meV_per_atom": 43, "magnetic_order": "none"}, "notes_on_the_results": {"notes": ["The bands are r²SCAN's, corrected by a fit to HSE06's own levels at 44 k-points. Near the edges the fit misses a point that is left out of it by about 2 meV, on average.", "The bands have a gap of 2.29 eV, against a gap of 2.01 eV in r²SCAN with spin–orbit coupling.", "Within 0.3 eV of their top, the valence bands have maxima at the zone-boundary point k = (0, 0, 0.5) (one valley) and at the zone-boundary point k = (0.5, 0, 0) (one valley, 0.10 eV lower). Here k is in the reciprocal axes of the conventional cell. Valleys with a barrier of under 15 meV between them count as one.", "The highest power factor is sought among the dopings of 10¹⁷ to 10²¹ per cm³ that give the coefficient the carriers' own sign, and leave the Fermi level within 0.5 eV of the gap. At 300 K it is still rising at one of those limits. At 300 K its coefficient is under 100 μV/K in size, so the carriers' own conduction of heat would leave a poor thermoelectric."]}, "run_times": {"this_property": ["r²SCAN single point, 2 runs (8 atoms): 11 s (48 k-points) and 26 s (168 k-points) on 4 vCPUs (AMD EPYC).", "r²SCAN single point with band energies, 3 runs (8 atoms, 48 k-points): from 13 s (bands at 10 k-points) to 34 s (bands at 109 k-points) on 4 vCPUs (AMD EPYC), summing to 65 s.", "r²SCAN+SOC single point with band energies, 11 runs (8 atoms, 48 k-points): from 8 s (bands at 10 k-points) to 48 s (bands at 100 k-points) on 16 vCPUs, summing to 4.8 min.", "Gaussian-process model of a hybrid's correction to the bands, 3 runs: 1 to 2 s each on 4 vCPUs (AMD EPYC), summing to 5 s.", "HSE06+SOC single point with band energies, 2 runs (8 atoms, 16 k-points, light settings): 2.0 min (bands at 15 k-points) and 2.9 min (bands at 19 k-points) on 16 vCPUs (Intel Xeon).", "BoltzTraP2, band interpolation and Boltzmann transport (8 atoms, 6 bands, 589 irreducible k-points): 21 s on 4 vCPUs (AMD EPYC).", "BoltzTraP2, band interpolation and search for valleys (8 atoms, 6 bands, 589 irreducible k-points): 17 s on 4 vCPUs (AMD EPYC).", "Together these used 2.8 vCPU-hours."]}}